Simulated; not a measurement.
{"formula": "KFe2PdCl8", "space_group": "C2/m", "property": "effective masses", "method": {"name": "r²SCAN+U+rVV10 without spin–orbit coupling or phonons, as the bare bands' conductivity masses, averaged over each edge's carriers at 300 K", "program": "The DFT code and BoltzTraP2 26.3.1"}, "notes": ["A carrier's mass is the harmonic mean over directions.", "The distance to the next band is the least at one k-point, among the states within 0.1 eV of the edge.", "The moments are held in their order, which a real crystal may have lost at 300 K. Another order, even of nearly the same energy, can halve or double a heavy mass.", "Values are capped at 50 mₑ. A heavier mass is only rough, and the interpolation's noise can make it far too light.", "These masses can depend strongly on the U, and with the same U two codes differed by a quarter in one of our tests. Real carriers in such a crystal may hop as small polarons, which are left out.", "The remaining notes are on the crystal's structure and ground state.", "r²SCAN+U+rVV10 can choose the wrong magnetic order, or give one to a crystal that really has none."], "caution": "Some of these results are doubtful; see the notes after them.", "values": {"electron_mass_mₑ": 12, "electron_masses_by_direction_mₑ": {"along b": 3.9, "at 4° from [101]": "over 50", "at 20° from c": "over 50"}, "electron_density_of_states_mass_mₑ": 16, "effective_density_of_conduction_states_at_300_K_per_cm3": 1.7e+21, "distance_to_the_next_conduction_band_of_its_spin_eV": 0.0, "hole_mass_mₑ": 3.8, "hole_masses_by_direction_mₑ": {"along b": 1.3, "at 25° from [101]": "over 50", "at 2° from [10−1]": "over 50"}, "hole_density_of_states_mass_mₑ": 7.4, "effective_density_of_valence_states_at_300_K_per_cm3": 5e+20, "distance_to_the_next_valence_band_of_its_spin_eV": 0.29}, "structure": {"cell": {"a": 12.666, "b": 6.679, "c": 7.989, "beta": 111.27}, "sites": [["K", "2a", 0, 0, 0], ["Fe", "4i", 0.1935, 0, 0.6619], ["Pd", "2d", 0, 0.5, 0.5], ["Cl", "4i", 0.1841, 0, 0.3828], ["Cl", "4i", 0.3699, 0, 0.8464], ["Cl", "8j", 0.0983, 0.2543, 0.7262]], "relaxed_in": "r²SCAN+U+rVV10 (U = 2.5 eV on Fe)", "starting_structure": "a calculated one from the Alexandria database"}, "ground_state": {"method": "r²SCAN+U+rVV10", "program": "dft", "energy_above_hull_meV_per_atom": 102, "magnetic_order": "antiferromagnetic"}, "notes_on_the_results": {"notes": ["Electrons: 3.89 mₑ along b, 510 at 4° from [101] and 1300 at 20° from c, with a harmonic mean of 11.6. Their density-of-states mass, with all bands and valleys, is 16.5 mₑ. At the edge's own wavevector, the next band of its spin lies 0.01 eV higher. Among the states within 0.1 eV of the edge, that vertical distance falls to zero.", "Holes: 1.27 mₑ along b, 1800 at 25° from [101] and 6400 at 2° from [10−1], with a harmonic mean of 3.80. Their density-of-states mass, with all bands and valleys, is 7.36 mₑ. At the edge's own wavevector, the next band of its spin lies 0.41 eV lower. Among the states within 0.1 eV of the edge, that vertical distance falls to about 0.29 eV.", "The gap of these bands, 0.93 eV, is well under HSE06's, 1.66, but HSE06 can overstate the gaps of such compounds, so either may be the nearer.", "The magnetic cell is twice as large as the crystal's primitive cell. That folds the bands, so the next band can be the same one, brought from another wavevector.", "The remaining notes are on the crystal's structure and ground state.", "The crystal has moments on Pd, which has no U, and in our tests on such compounds the gap in r²SCAN+U+rVV10 was typically a third of HSE06's."], "on_the_method": {"known_error": "We have no test on magnets or on bands as narrow as its electrons' and holes', whose masses depend strongly on the functional and the U, and whose real carriers often hop as small polarons."}}, "run_times": {"this_property": ["r²SCAN+U+rVV10 single point with band energies, 6 runs (24 atoms, 72 k-points, spin-polarised): from 35 s (bands at 2 k-points) to 4.2 min (bands at 320 k-points) on 16 vCPUs (Intel Xeon), summing to 14 min.", "BoltzTraP2, band interpolation and Boltzmann transport (24 atoms, 20 bands, 447 irreducible k-points): 6 s on 4 vCPUs (Intel Xeon).", "Together these used 3.6 vCPU-hours."]}}